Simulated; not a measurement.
{"material": "P-3m1 PtSe₂(0001) on Pm-3m CuAu₃(111)", "family": "joints between two conductors", "design": {"substrate": "CuAu3", "film": "PtSe2", "fit": 1}, "method": "One abrupt interface between two stoichiometric slabs in vacuum, at 0 K, with the film strained to the substrate. Indices are on the axes of each space group's standard setting. Each crystal was relaxed beforehand in r²SCAN+rVV10 in VASP. The learned potential PET-MAD ranked its faces and endings, and with D3 chose the arrangement, and but for magnetic metals and some other magnets set the film's thinning and inner displacements and each slab's far face, which DFT holds as they are. r²SCAN+rVV10 in our DFT code (PAW, 480 eV, dipole correction) relaxed up to 6 Å on each side of the interface, and the same atoms of each slab alone, for up to three pairs of endings. The values are those of the pair with the highest work of separation less the cost of its two cuts, which is the potential's less what the bare slabs gain in DFT.", "check_against_measurements": {"summary": "The works were compared with published values for 30 pairs. The 6 pairs of solid elements, whose values rest on estimated surface energies, were 0.27 J/m² off (root mean square), but the 24 of a metal on a carbide, nitride or boride, mostly measured as liquid drops and then raised by 28% (the median by which the solid metals' calculated surface energies exceed their liquids' measured surface tensions), were 1.3 J/m² too high on average, and their differences hardly beat predicting none (1.15 against 1.26 J/m²). The work functions of 41 faces, nearly all of elements, were 0.31 eV off, and 0.11 eV too low on average. Works between other compounds, and the distance, are unchecked. About a fifth of the library was added after this comparison: most of its magnets, ordered alloys and semimetals, every crystal of over 24 atoms, and those with Pr, Nd or a noble gas.", "properties": {"work of separation": {"bar": "missed, with an error in a change of 1.18 J/m², against a bar of 0.45 and 1.44 for predicting no change", "least_change_taken_as_resolved": "1.45 J/m²"}, "contact potential": {"bar": "missed, with an error in a change of 0.41 eV, against a bar of 0.30 and 0.82 for predicting no change", "least_change_taken_as_resolved": "0.45 eV"}}}, "warnings": ["Nothing tests how far the two crystals would react in time, or whether this interface could be grown. Other faces, endings or oxygen contents can give very different values."], "caution": "Some of these results are doubtful; see the notes after them.", "substrate": {"formula": "CuAu3", "space_group": "Pm-3m", "lattice_lengths_A": [3.999, 3.999, 3.999], "face": "(111)", "cells_in_the_ending": 1, "outer_planes_before_relaxing": "CuAu₃, CuAu₃ at 2.3 Å", "on_the_relaxed_bare_face": "each element's outermost atom lies at a depth of 0.0 Å for Au and 0.2 Å for Cu", "bare_work_function_eV": 5.16}, "film": {"formula": "PtSe2", "space_group": "P-3m1", "lattice_lengths_A": [3.73, 3.73, 5.346], "face": "(0001)", "cells_in_the_ending": 1, "outer_planes_before_relaxing": "Se, Pt at 1.3 Å, Se at 2.6 Å", "on_the_relaxed_bare_face": "each element's outermost atom lies at a depth of 0.0 Å for Se and 1.3 Å for Pt", "note": "The lattice lengths are the unstrained crystal's, and the bare levels the strained film's.", "bare_work_function_eV": 4.94}, "fit": "7 cells of PtSe₂(0001) on 3 of CuAu₃(111), with [5-4-10] along [1-21], in 83.1 Å² and 123 atoms; the film is strained by −0.8% and −0.8% in the plane and +1.2% along its normal", "values": {"work_of_separation_J_per_m2": 0.91, "shortest_distance_across_A": 2.61, "contact_potential_eV": -0.22}, "standard_errors": {"contact_potential_eV": 0.2}, "definitions": {"work_of_separation_J_per_m2": "The energy to part the interface into two relaxed slabs, with the film still strained.", "shortest_distance_across_A": "The shortest distance between an atom of the substrate and one of the film.", "contact_potential_eV": "The film's work function less the substrate's, on the bare faces that join.", "standard_errors": "Rough allowances for tied endings, a field in a slab, charge in r²SCAN's bands or a semimetal's gap on the k-mesh. They aren't statistical, and leave out the method's own error."}, "search": ["the learned potential PET-MAD, with D3's dispersion, relaxed 32 placings, and has a work of separation of 0.94 J/m² for this one", "CuAu₃ ends, before relaxing and in one cell of its face, in CuAu₃, CuAu₃ at 2.3 Å", "PtSe₂ ends, before relaxing and in one cell of its face, in Se, Pt at 1.3 Å, Se at 2.6 Å"], "other_endings": [], "bonding": "shortest distance across 2.61 Å (Se–Au, the film's atom first); contacts within 1.17 times their covalent radii and 0.7 Å of both atoms' shortest: Se–Au 6.0 per nm² at 2.61–2.97 Å, Se–Cu 3.6 per nm² at 2.69–2.85 Å", "structure": {"cell_A": [[0.0, 9.795, 0.0], [-8.483, -4.897, 0.0], [0.0, 0.0, 38.4]], "symbols": "Cu Au Au Au Cu Au Au Au Cu Au Au Au Cu Au Au Au Cu Au Au Au Cu Au Au Au Cu Au Au Au Cu Au Au Au Cu Au Au Au Cu Au Au Au Cu Au Au Au Cu Au Au Au Cu Au Au Au Cu Au Au Au Cu Au Au Au Se Pt Se Se Pt Se Se Pt Se Se Pt Se Se Pt Se Se Pt Se Se Pt Se Se Pt Se Se Pt Se Se Pt Se Se Pt Se Se Pt Se Se Pt Se Se Pt Se Se Pt Se Se Pt Se Se Pt Se Se Pt Se Se Pt Se Se Pt Se Se Pt Se", "substrate_atoms": 60, "positions_from_the_learned_potential_A": [[-5.65, 3.27, 6.81], [-1.39, 0.8, 6.63], [-2.82, 3.29, 6.63], [-4.26, 0.81, 6.63], [-5.66, 0.0, 8.98], [-4.23, 2.45, 9.01], [-2.83, 0.01, 9.01], [-7.08, 2.45, 9.01], [-2.83, 1.63, 11.31], [-7.07, 4.08, 11.31], [-5.66, 1.63, 11.31], [-4.24, 4.08, 11.31], [-5.65, 3.26, 13.7], [-1.42, 0.81, 13.59], [-2.83, 3.27, 13.6], [-4.25, 0.83, 13.62], [-5.62, -0.07, 15.87], [-4.21, 2.5, 15.96], [-5.73, 4.88, 15.97], [-7.02, 2.37, 15.96], [-8.48, -1.63, 6.81], [-4.22, 5.7, 6.63], [-5.65, -1.61, 6.63], [-7.08, -4.09, 6.63], [-0.01, 0.0, 8.98], [-7.06, -2.45, 9.01], [-5.66, 4.91, 9.01], [-1.42, 2.45, 9.01], [-5.66, 6.53, 11.31], [-1.41, 4.08, 11.31], [0.0, 1.63, 11.31], [-7.07, -0.82, 11.31], [-0.0, 3.26, 13.58], [-4.25, 5.68, 13.64], [-5.65, -1.65, 13.58], [-7.07, 5.69, 13.61], [-0.08, -0.02, 15.91], [-7.1, -2.44, 15.89], [-0.0, 4.85, 15.87], [-1.39, 2.46, 15.88], [-2.83, -1.63, 6.81], [-7.05, 0.8, 6.63], [-8.48, 3.29, 6.63], [-1.43, 5.71, 6.63], [-2.83, 4.9, 8.98], [-1.41, 7.34, 9.01], [-0.0, 4.91, 9.01], [-4.25, -2.45, 9.01], [0.0, 6.53, 11.31], [-4.24, -0.82, 11.31], [-2.83, 6.53, 11.31], [-1.41, 8.98, 11.31], [-2.83, 8.16, 13.6], [-7.06, 0.82, 13.6], [-8.45, 3.26, 13.63], [-1.41, 5.72, 13.58], [-2.79, 4.95, 15.91], [-1.42, 7.35, 15.9], [-2.84, -0.02, 15.9], [-4.23, 7.34, 15.91], [-3.15, 0.36, 31.77], [-5.17, 1.06, 30.45], [-4.77, -1.04, 29.15], [-3.15, 0.36, 26.43], [-5.17, 1.06, 25.11], [-4.77, -1.04, 23.79], [-3.13, 0.31, 21.06], [-5.18, 1.07, 19.82], [-4.82, -0.99, 18.37], [-8.0, -3.84, 31.77], [-1.54, 1.76, 30.45], [-1.13, -0.34, 29.15], [-8.0, -3.84, 26.43], [-1.54, 1.76, 25.11], [-1.13, -0.34, 23.79], [-7.99, -3.82, 21.12], [-1.52, 1.74, 19.77], [-1.06, -0.32, 18.36], [-0.73, 7.35, 31.77], [-2.75, 8.05, 30.45], [-2.34, 5.96, 29.15], [-0.73, 7.36, 26.43], [-2.75, 8.06, 25.11], [-2.34, 5.96, 23.79], [-0.79, 7.36, 21.06], [-2.75, 8.06, 19.67], [-2.38, 5.89, 18.36], [-4.36, 6.65, 31.77], [-6.38, -2.44, 30.45], [-5.98, 5.26, 29.15], [-4.36, 6.66, 26.43], [-6.38, -2.44, 25.11], [-5.98, 5.26, 23.79], [-4.33, 6.7, 21.07], [-6.38, -2.41, 19.79], [-5.97, 5.25, 18.53], [-5.58, 3.16, 31.77], [-7.6, 3.86, 30.45], [-7.19, 1.76, 29.15], [-5.57, 3.16, 26.43], [-7.59, 3.86, 25.11], [-7.19, 1.76, 23.79], [-5.58, 3.16, 21.18], [-7.6, 3.87, 19.83], [-7.19, 1.79, 18.52], [-6.79, -0.34, 31.77], [-0.33, 5.25, 30.45], [-8.4, -1.74, 29.15], [-6.79, -0.34, 26.43], [-0.32, 5.26, 25.11], [-8.4, -1.74, 23.79], [-6.82, -0.33, 21.11], [-0.35, 5.25, 19.77], [-8.4, -1.74, 18.46], [-1.94, 3.85, 31.77], [-3.96, 4.56, 30.45], [-3.56, 2.46, 29.15], [-1.94, 3.86, 26.43], [-3.96, 4.56, 25.11], [-3.55, 2.46, 23.79], [-1.93, 3.84, 21.1], [-3.96, 4.56, 19.83], [-3.59, 2.46, 18.52]], "relaxed_positions_A": [[-5.65, 3.27, 6.81], [-1.39, 0.8, 6.63], [-2.82, 3.29, 6.63], [-4.26, 0.81, 6.63], [-5.66, 0.0, 8.98], [-4.23, 2.45, 9.01], [-2.83, 0.01, 9.01], [-7.08, 2.45, 9.01], [-2.83, 1.63, 11.31], [-7.07, 4.08, 11.31], [-5.66, 1.63, 11.31], [-4.24, 4.08, 11.31], [-5.66, 3.27, 13.69], [-1.43, 0.81, 13.59], [-2.84, 3.27, 13.59], [-4.25, 0.84, 13.61], [-5.65, -0.06, 15.84], [-4.26, 2.5, 15.95], [-5.72, 4.89, 15.96], [-7.06, 2.42, 15.95], [-8.48, -1.63, 6.81], [-4.22, 5.7, 6.63], [-5.65, -1.61, 6.63], [-7.08, -4.09, 6.63], [-0.01, 0.0, 8.98], [-7.06, -2.45, 9.01], [-5.66, 4.91, 9.01], [-1.42, 2.45, 9.01], [-5.66, 6.53, 11.31], [-1.41, 4.08, 11.31], [0.0, 1.63, 11.31], [-7.07, -0.82, 11.31], [-0.01, 3.26, 13.57], [-4.25, 5.7, 13.63], [-5.66, -1.65, 13.58], [-7.08, 5.7, 13.6], [-0.1, 0.0, 15.89], [-7.14, -2.45, 15.87], [0.0, 4.88, 15.86], [-1.43, 2.49, 15.87], [-2.83, -1.63, 6.81], [-7.05, 0.8, 6.63], [-8.48, 3.29, 6.63], [-1.43, 5.71, 6.63], [-2.83, 4.9, 8.98], [-1.41, 7.34, 9.01], [-0.0, 4.91, 9.01], [-4.25, -2.45, 9.01], [0.0, 6.53, 11.31], [-4.24, -0.82, 11.31], [-2.83, 6.53, 11.31], [-1.41, 8.98, 11.31], [-2.84, 8.16, 13.6], [-7.06, 0.82, 13.59], [-8.47, 3.26, 13.62], [-1.41, 5.73, 13.58], [-2.8, 4.97, 15.89], [-1.44, 7.37, 15.9], [-2.87, -0.01, 15.9], [-4.25, 7.34, 15.92], [-3.15, 0.36, 31.77], [-5.17, 1.06, 30.45], [-4.77, -1.03, 29.15], [-3.15, 0.37, 26.43], [-5.17, 1.07, 25.11], [-4.77, -1.03, 23.79], [-3.14, 0.32, 21.08], [-5.17, 1.06, 19.83], [-4.8, -1.02, 18.39], [-8.0, -3.83, 31.77], [-1.54, 1.76, 30.45], [-1.13, -0.33, 29.15], [-8.0, -3.83, 26.43], [-1.54, 1.77, 25.11], [-1.13, -0.33, 23.79], [-8.0, -3.83, 21.12], [-1.53, 1.74, 19.8], [-1.08, -0.31, 18.38], [-0.73, 7.36, 31.77], [-2.75, 8.06, 30.45], [-2.35, 5.96, 29.15], [-0.73, 7.36, 26.43], [-2.75, 8.06, 25.11], [-2.34, 5.97, 23.79], [-0.78, 7.36, 21.07], [-2.75, 8.06, 19.71], [-2.36, 5.9, 18.38], [-4.37, 6.66, 31.77], [-6.39, -2.43, 30.45], [-5.98, 5.26, 29.15], [-4.36, 6.66, 26.43], [-6.38, -2.43, 25.11], [-5.98, 5.27, 23.79], [-4.33, 6.69, 21.09], [-6.38, -2.42, 19.81], [-5.97, 5.24, 18.54], [-5.58, 3.16, 31.77], [-7.6, 3.86, 30.45], [-7.19, 1.77, 29.15], [-5.58, 3.17, 26.43], [-7.6, 3.87, 25.11], [-7.19, 1.77, 23.79], [-5.58, 3.16, 21.17], [-7.6, 3.86, 19.83], [-7.18, 1.78, 18.51], [-6.79, -0.34, 31.77], [-0.33, 5.26, 30.45], [-8.41, -1.73, 29.15], [-6.79, -0.33, 26.43], [-0.32, 5.27, 25.11], [-8.4, -1.73, 23.79], [-6.8, -0.33, 21.11], [-0.34, 5.26, 19.79], [-8.39, -1.75, 18.47], [-1.94, 3.86, 31.77], [-3.96, 4.56, 30.45], [-3.56, 2.47, 29.15], [-1.94, 3.87, 26.43], [-3.96, 4.57, 25.11], [-3.56, 2.47, 23.79], [-1.93, 3.85, 21.11], [-3.96, 4.56, 19.83], [-3.58, 2.46, 18.51]], "largest_force_eV_per_A": 0.031}, "notes_on_the_results": {"warnings": ["PtSe₂ has few states at its Fermi level, which its faces, strain or doping can therefore move, and it's calculated without spin–orbit coupling. On this k-mesh its slab shows a gap of 0.41 eV, within which that level is unsure, and the standard errors allow half of it.", "The calculated cell of PtSe₂ differs in shape from its measured one by over 5%, so the fit and the strains may not be the real crystal's."]}, "run_times": ["structure search with the learned potential PET-MAD and D3 (123 atoms): 153 s on 16 vCPUs (AMD EPYC).", "r²SCAN+rVV10 relaxation of a slab in our DFT code, 3 runs (60 to 123 atoms): 87 to 435 s each on 16 vCPUs (Intel Xeon).", "r²SCAN+rVV10 single point of a slab in our DFT code (123 atoms): 512 s on 60 vCPUs (Intel Xeon).", "r²SCAN+rVV10 single point of a slab in our DFT code, 2 runs (60 to 63 atoms): 111 to 194 s each on 16 vCPUs (Intel Xeon)."]}